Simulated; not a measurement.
{"formula": "Sr3Zn2Ga4", "space_group": "C2/m", "property": "Bader charges", "method": {"name": "r²SCAN, with Bader's analysis of the density", "program": "our DFT code", "known_error": "In our tests on over 100 crystals, our DFT code's and VASP's mean charges of an element differed by 0.01 e in the median, and by about 0.3 e at most, in perchlorates, where our DFT code's match a calculation with all the electrons."}, "notes": ["A Bader charge is not an oxidation state: in a salt it's usually smaller, and in an alloy it also counts how the atoms share the space.", "Our own script averages the atoms' charges, and gives any maximum of the density on a bond between two like atoms of a non-metal or metalloid to those atoms.", "Electrons between the atoms, as in an electride, count as an atom's unless the density has a maximum there."], "structure": {"cell": {"a": 11.955, "b": 4.368, "c": 8.893, "beta": 98.14}, "sites": [["Sr", "2a", 0, 0, 0], ["Sr", "4i", 0.3314, 0, 0.3315], ["Zn", "4i", 0.3904, 0, 0.7223], ["Ga", "4i", 0.0565, 0, 0.3938], ["Ga", "4i", 0.2806, 0, 0.9484]], "relaxed_in": "r²SCAN", "starting_structure": "a calculated one from the Alexandria database"}, "values": {"mean_charges_e": {"Sr": 1.38, "Zn": -0.49, "Ga": -0.79}, "mean_basin_volumes_Å3": {"Sr": 20.8, "Zn": 25.2, "Ga": 29.3}}, "ground_state": {"method": "r²SCAN", "program": "our DFT code", "energy_above_hull_meV_per_atom": 15, "magnetic_order": "none"}, "run_times": {"this_property": ["Our DFT code, r²SCAN single point with Bader charges (9 atoms, 432 k-points): 15 s on 16 vCPUs (AMD EPYC)."]}}